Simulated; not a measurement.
{"material": "amorphous C₆₄Si₂₂N₁₄ at 2.626 g/cm³", "nominal_atomic_percent": {"C": 64.0, "N": 14.0, "Si": 22.0}, "how_its_cells_were_made": "Learned potentials (NEPs) cooled 6 melts of about 100 atoms (starting temperature 4200 to 4500 K) at 9.9 to 38 K/ps, at the stated density. Of several coolings of each, the amorphous one of lowest energy was annealed by the learned potential PET-MAD. The amorphous ones were 3 from NEP89. VASP, in r²SCAN+rVV10 without spin, then relaxed each glass's atoms at 0 K. Springs hindered gas molecules from forming while it was hot. The density is an input. So fast a quench leaves far more dangling bonds than a real film has, and the composition may really crystallise or unmix.", "cell": "Number 1 of 3. One cell's values scatter about the glass's.", "atoms_in_the_cell": {"C": 64, "N": 14, "Si": 22}, "structure": {"method": "A learned potential's quench, last relaxed in r²SCAN+rVV10 by our DFT code.", "cubic_cell_side_angstrom": 10.003, "positions_angstrom": {"C": [[3.81, 6.41, 3.66], [7.61, 8.02, 4.33], [9.08, 3.43, 3.15], [5.44, 2.76, 3.88], [6.68, 0.28, 3.61], [8.47, 7.31, 9.2], [7.57, 5.61, 2.03], [0.9, 6.35, 4.56], [7.71, 3.64, 3.48], [5.17, 6.2, 3.33], [6.82, 2.63, 3.9], [1.63, 0.64, 6.12], [5.45, 7.83, 8.75], [7.15, 1.31, 4.37], [2.79, 8.76, 0.36], [3.14, 5.51, 4.56], [8.01, 0.23, 1.31], [0.61, 9.29, 1.5], [5.95, 0.64, 2.39], [1.76, 5.35, 6.78], [3.0, 3.12, 5.35], [0.32, 0.34, 0.64], [7.38, 0.57, 8.45], [8.78, 0.81, 8.93], [9.31, 7.87, 8.28], [4.98, 4.03, 4.14], [7.09, 4.84, 3.12], [9.81, 7.79, 3.21], [0.0, 6.86, 7.49], [9.36, 1.12, 5.43], [7.91, 1.22, 5.63], [2.06, 9.09, 7.99], [8.01, 2.0, 8.44], [8.75, 5.1, 1.38], [3.42, 2.92, 6.8], [1.9, 5.7, 5.27], [4.23, 8.52, 0.74], [5.59, 6.97, 2.23], [2.37, 7.57, 8.08], [2.35, 7.34, 9.6], [7.47, 9.09, 3.48], [2.08, 7.75, 2.57], [3.69, 4.24, 4.66], [9.58, 8.78, 2.31], [0.19, 0.44, 6.29], [8.99, 0.56, 0.36], [8.33, 9.37, 2.35], [5.32, 8.88, 9.81], [6.73, 6.66, 1.5], [5.83, 5.07, 3.69], [3.38, 7.34, 2.73], [9.51, 6.37, 4.9], [1.86, 8.7, 1.56], [9.62, 4.17, 2.05], [1.34, 6.66, 7.42], [6.65, 0.7, 1.24], [2.4, 1.21, 9.25], [8.85, 7.31, 4.14], [1.33, 1.33, 0.28], [4.44, 7.75, 1.86], [2.54, 9.76, 6.73], [2.58, 9.76, 9.2], [5.26, 2.29, 9.15], [1.05, 7.25, 3.4]], "N": [[1.97, 6.34, 0.24], [9.01, 4.07, 6.59], [0.95, 3.92, 1.59], [5.34, 0.69, 6.61], [0.11, 4.55, 9.05], [1.36, 1.68, 3.33], [2.85, 3.97, 9.38], [7.15, 4.76, 8.97], [7.13, 6.26, 6.55], [4.79, 8.03, 5.97], [4.6, 5.55, 7.52], [6.29, 3.47, 6.76], [3.69, 0.42, 4.24], [3.49, 2.27, 1.72]], "Si": [[4.18, 9.68, 5.79], [3.67, 2.49, 9.96], [6.8, 7.63, 9.91], [4.46, 1.44, 3.0], [6.25, 5.07, 7.48], [8.68, 5.43, 9.55], [8.8, 5.8, 6.41], [6.95, 9.99, 6.76], [4.29, 7.28, 7.54], [1.97, 2.09, 7.58], [1.46, 4.72, 0.1], [9.91, 9.6, 7.95], [6.59, 7.82, 5.92], [5.09, 2.3, 7.24], [6.94, 3.12, 9.57], [0.51, 3.98, 7.45], [2.42, 1.53, 4.68], [5.93, 0.58, 9.59], [3.25, 4.53, 7.69], [7.87, 2.79, 6.77], [0.0, 2.27, 4.14], [1.74, 2.31, 1.81]]}}, "density": {"method": "It's an input.", "g_per_cm3": 2.63}, "pressure": {"method": "The static pressure at that density, in r²SCAN+rVV10 by our DFT code.", "known_error": "It was within 1.5 GPa of VASP's in 19 films. It depends on the quench, and isn't a prediction of a deposited film's stress.", "gpa": 3.1}, "thermal_conductivity": {"method": "Calculated by the harmonic theory of Allen and Feldman, in r²SCAN+rVV10 without spin, by our plane-wave PAW DFT code. That relaxed the cell's atoms again at its volume, to 0.003 eV/Å, and found its force constants by perturbation theory, at 500 eV and the k-point (¼, ¼, ¼). They were interpolated to 4×4×4 wavevectors. The long-ranged forces of the Born charges are left out in this cell, where the filled and empty levels at that k-point, which may be a defect's, lie within 0.5 eV, and the levels there are smeared by 0.05 eV. A mode's diffusivity sums its couplings to the others by the heat flux, and we gave that sum's delta function a Gaussian's standard deviation of 2.2 meV, which is four spacings of the lower half of the modes. The modes have Bose–Einstein statistics, and the structure is frozen at every temperature. Anharmonicity, the long free paths of sound waves, any electrons' heat and a film's interfaces are left out.", "known_error": "It failed its check, and can read far too low. For 17 films of silicon nitride, silicon and carbon at room temperature, it gave a median 0.7 of the measured value, and 0.4 to 1.0 for eight in ten. It told them apart no better than one constant does. Hydrogenated silicon came out at a third of the measured value, and a bulk diamond-like carbon at under a tenth. Three carbon films read 0.8 to 1.5 at room temperature, and 0.4 to 0.9 at 100 K.", "cautions": ["Some of these results are doubtful; see the notes after them."], "at_300_k_w_per_m_k": 1.46, "along_x_y_and_z_at_300_k_w_per_m_k": [1.83, 1.31, 1.24], "by_temperature_w_per_m_k": {"100 K": 0.493, "150 K": 0.826, "200 K": 1.1, "250 K": 1.3, "300 K": 1.46, "400 K": 1.67, "500 K": 1.8, "600 K": 1.88}, "notes_on_the_results": {"cautions": ["In this cell, halving or doubling the Gaussian changes the value at 100 K by 14%."]}}, "notes_on_the_results": {"remarks": ["3 of the 6 melts ended with crystallites or stacked layers, and are left out."]}, "run_times": ["r²SCAN+rVV10 relaxation, perturbation theory and Allen–Feldman sums in our DFT code (100 atoms): 354 s on 16 vCPUs (AMD EPYC)."]}